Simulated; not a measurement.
{"formula": "Mn2Ga2Si", "space_group": "P-3m1", "property": "band gap", "method": {"name": "HSE06, without phonons or spin–orbit coupling", "program": "dft", "known_error": "In our tests HSE06 closed several narrow gaps, of up to 0.3 eV, and an optical one of 0.75 eV. A zero can also be false where the real crystal has a lower symmetry."}, "notes": ["The remaining notes are on the crystal's structure and ground state.", "r²SCAN can give a metal moments that are too large, or that the real one lacks, and can choose the wrong order."], "caution": "The crystal's structure or ground state is in some doubt; see the notes after the results.", "values": {"band_gap_eV": 0.0}, "structure": {"cell": {"a": 4.054, "c": 5.07}, "sites": [["Mn", "2d", "1/3", "2/3", 0.1148], ["Ga", "2d", "1/3", "2/3", 0.6197], ["Si", "1a", 0, 0, 0]], "relaxed_in": "r²SCAN", "starting_structure": "a guess, made by putting other elements into a known structure and scaling its cell"}, "ground_state": {"method": "r²SCAN", "program": "dft", "energy_above_hull_meV_per_atom": 112, "band_gap_eV": 0.0, "magnetic_order": "ferromagnetic", "kind_of_order_is_decided_in_this_method": false}, "notes_on_the_results": {"notes": ["Neither spin has a gap at the Fermi level in HSE06.", "The remaining notes are on the crystal's structure and ground state.", "The magnetic order is undecided, since the lowest states are too close to rank with confidence."]}, "run_times": {"this_property": ["HSE06 single point with band energies (5 atoms, 288 k-points, bands at 6 k-points, spin-polarised): 2.4 min on 16 vCPUs (AMD EPYC).", "HSE06 single point (5 atoms, 288 k-points, spin-polarised): 1.7 min on 16 vCPUs (AMD EPYC).", "Together these used 65 vCPU-minutes."]}}